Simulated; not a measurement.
{"formula": "GaAlSb2", "space_group": "P-4m2", "property": "surface energy and band edges", "of": {"face": "(1 0 0)", "terminations": ["GaSb, with AlSb at 2.17 Å beneath it as cut", "AlSb, with GaSb at 2.17 Å beneath it as cut"]}, "method": {"name": "r²SCAN+rVV10 on a slab, with HSE06 for the band edges that are marked so", "program": "dft", "known_error": "In our tests on ten faces, ionisation energies were on average 0.4 eV off in HSE06 and 0.8 in r²SCAN, and up to 1.1 and 1.7 too low (MgO), and seven faces' affinities 0.3 and 0.4 eV off on average, and up to 0.9 and 1.2; the surface energy is untested."}, "notes": ["The cut breaks 3.8 Al–Sb (2.66 Å) and 3.8 Ga–Sb (2.65 Å) bonds per nm², for the two new faces together.", "The slab's two sides differ, so its energy and stress are their means, and any pair of numbers is in the order of the terminations.", "The slab is bare and stoichiometric. A learned potential (PET-OMat) chose its cut and starting positions, from which r²SCAN+rVV10 relaxed it, with its middle held. A reconstruction may have been missed.", "The remaining notes are on the crystal's structure and ground state.", "Without spin–orbit coupling, a narrow gap in r²SCAN+rVV10 of a compound of Sb, Te, Hg or Tl can be too wide as well as too narrow.", "With spin–orbit coupling a gap in r²SCAN+rVV10 is usually too narrow, so it needn't be nearer the real one than the gap without."], "structure": {"cell": {"a": 4.338, "c": 6.129}, "sites": [["Ga", "1a", 0, 0, 0], ["Al", "1c", 0.5, 0.5, 0.5], ["Sb", "2g", 0, 0.5, 0.2487]], "relaxed_in": "r²SCAN+rVV10", "starting_structure": "an ordered model of a disordered alloy, made by putting other elements into a structure from the Materials Project or the Crystallography Open Database and relaxing it with the learned potential PET-OMat", "slab": {"atoms": 24, "thickness_A": 26.0, "surface_cell": {"a": 4.34, "b": 6.13, "gamma": 90.0}}}, "values": {"mean_surface_energy_J_per_m2": 0.73, "ionisation_energy_eV": [4.88, 4.84], "electron_affinity_eV": [4.14, 4.1], "ionisation_energy_hse06_eV": [5.02, 4.99], "electron_affinity_hse06_eV": [3.92, 3.89], "mean_tensile_surface_stress_averaged_over_directions_N_per_m": 0.5, "outer_atoms_move_out_from_slab_middle_A": [{"Ga": -0.53, "Sb": 0.27}, {"Al": -0.49, "Sb": 0.27}]}, "ground_state": {"method": "r²SCAN+rVV10", "program": "dft", "energy_above_hull_meV_per_atom": 4, "magnetic_order": "none"}, "notes_on_the_results": {"notes": ["The values leave out spin–orbit coupling, which takes the crystal's gap from 0.74 to 0.53 eV, and can move both band edges."]}, "run_times": {"this_property": ["The learned potential PET-OMat, first guess at the structure, which DFT may not use (4 atoms): 7 s on 4 vCPUs (Intel Xeon).", "The learned potential PET-OMat, screening and relaxations of candidate slabs, 3 runs (at most 128 atoms): from 20 s (1 face) to 2.8 min (12 faces) on 16 vCPUs, summing to 3.7 min.", "r²SCAN+rVV10 single point, 7 runs (cell with vacuum): from 9 s (24 atoms, 25 k-points) to 36 s (40 atoms, 20 k-points) on 16 vCPUs, summing to 2.6 min.", "r²SCAN+rVV10 single point, 6 runs: from 7 s (4 atoms, 280 k-points) to 24 s (28 atoms, 6 k-points, cell with vacuum) on 4 vCPUs (AMD EPYC), summing to 75 s.", "r²SCAN+rVV10 relaxation in a fixed cell, 6 runs (cell with vacuum): from 14 s (32 atoms, 16 k-points, 2 steps) to 44 s (40 atoms, 12 k-points, 5 steps) on 16 vCPUs (AMD EPYC), summing to 2.6 min.", "r²SCAN+rVV10 single point with band energies, 3 runs (cell with vacuum): from 26 s (32 atoms, 25 k-points, bands at 10 k-points) to 60 s (40 atoms, 20 k-points, bands at 16 k-points) on 16 vCPUs (AMD EPYC), summing to 2.1 min.", "r²SCAN+rVV10 single point with band energies, 2 runs (4 atoms, bands at 1 k-point): 4 s (108 k-points) and 8 s (245 k-points) on 4 vCPUs (AMD EPYC).", "HSE06 single point with band energies (4 atoms, 108 k-points, bands at 2 k-points): 13 s on 16 vCPUs (AMD EPYC).", "HSE06 single point, 3 runs (cell with vacuum): from 3.0 min (16 atoms, 12 k-points) to 8.9 min (28 atoms, 6 k-points) on 16 vCPUs, summing to 16 min.", "Together these used 7.3 vCPU-hours.", "These runs were for 3 cuts of its faces together."]}}